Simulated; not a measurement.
{"formula": "CsHSi2O5", "space_group": "Pnma", "property": "Seebeck coefficient against doping and temperature", "of": {"carriers": "electrons"}, "method": {"name": "Boltzmann equation at a constant relaxation time, on r²SCAN's bands with spin–orbit coupling", "program": "The DFT code and BoltzTraP2 26.3.1", "known_error": "In our only tests with gaps over 1 eV in r²SCAN, on three oxides and TiCoSb, whose gaps reach 2.2 eV, it fell short of all 14 measured coefficients, typically by a third. Our checks add no k-points between the lines that a note describes, so a value can occasionally be off by several times what they show, above all where many bands cross near an edge, as in a supercell."}, "notes": ["Each mass is that of one parabolic band with as many electrons and the same conductivity or Seebeck coefficient.", "The values without an axis are for grains of all orientations side by side.", "While one sign of carrier conducts, the coefficient depends on how the relaxation time changes with energy, and not on its length. The second set of values has scattering in proportion to the density of states, which in doped crystals missed measurements by more, nearly always falling short, and sometimes had the wrong sign.", "The highest power factor is sought among the dopings of 10¹⁷ to 10²¹ per cm³ that give the coefficient the carriers' own sign, and leave the Fermi level within 0.5 eV of the gap.", "Doping only moves the Fermi level in the static crystal's bands, which is crude at 10²¹ per cm³. Phonon drag and polarons are left out, and whether the crystal can be so doped or so heated isn't calculated.", "The remaining notes are on the crystal's structure and ground state.", "The gap in r²SCAN is typically 20 to 30% too narrow, by our tests."], "caution": "Some of these results are doubtful; see the notes after them.", "structure": {"cell": {"a": 4.984, "b": 8.84, "c": 12.866}, "sites": [["Cs", "4c", 0.0721, 0.25, 0.4436], ["H", "4a", 0, 0, 0], ["Si", "8d", 0.027, 0.5701, 0.1818], ["O", "4c", 0.4508, 0.25, 0.6556], ["O", "8d", 0.1036, 0.027, 0.0822], ["O", "8d", 0.221, 0.532, 0.2808]], "relaxed_in": "r²SCAN", "starting_structure": "a calculated one from the Materials Project"}, "values": {"net_doping_per_cm3": [1e+18, 1e+19, 1e+20, 1e+21], "seebeck_coefficient_microvolt_per_K": {"300 K": [-404, -213, -69, null], "600 K": [-494, -298, -124, null], "900 K": [-548, -351, -167, null]}, "seebeck_coefficient_with_scattering_by_density_of_states_microvolt_per_K": {"300 K": [-359, -173, -45, null], "600 K": [-447, -253, -88, null], "900 K": [-499, -303, -124, null]}, "seebeck_coefficient_by_axis_microvolt_per_K": {"a": {"300 K": [-404, -213, -68, null], "600 K": [-494, -298, -124, null], "900 K": [-547, -350, -166, null]}, "b": {"300 K": [-404, -213, -68, null], "600 K": [-493, -298, -123, null], "900 K": [-547, -350, -166, null]}, "c": {"300 K": [-404, -214, -69, null], "600 K": [-495, -299, -126, null], "900 K": [-550, -353, -170, null]}}, "conductivity_over_relaxation_time_1e18_per_ohm_m_s": {"300 K": [0.056, 0.56, 5.4, null], "600 K": [0.055, 0.54, 5.3, null], "900 K": [0.053, 0.53, 5.2, null]}, "conductivity_over_relaxation_time_by_axis_1e18_per_ohm_m_s": {"a": {"300 K": [0.053, 0.53, 5.1, null], "600 K": [0.052, 0.51, 5.0, null], "900 K": [0.05, 0.5, 4.9, null]}, "b": {"300 K": [0.053, 0.52, 5.0, null], "600 K": [0.051, 0.51, 4.9, null], "900 K": [0.05, 0.5, 4.8, null]}, "c": {"300 K": [0.062, 0.62, 6.0, null], "600 K": [0.061, 0.61, 5.9, null], "900 K": [0.06, 0.6, 5.9, null]}}, "fermi_level_above_the_conduction_band_bottom_eV": {"300 K": [-0.06, 0.01, 0.15, null], "600 K": [-0.17, -0.04, 0.14, null], "900 K": [-0.3, -0.12, 0.11, null]}, "conductivity_mass_in_electron_masses": {"300 K": [0.5, 0.51, 0.52, null], "600 K": [0.52, 0.52, 0.53, null], "900 K": [0.53, 0.53, 0.54, null]}, "seebeck_mass_in_electron_masses": {"300 K": [0.5, 0.5, 0.51, null], "600 K": [0.5, 0.5, 0.51, null], "900 K": [0.51, 0.51, 0.52, null]}, "highest_power_factor_over_relaxation_time_1e10_W_per_m_K2_s": {"300 K": 2.9, "600 K": 8.2, "900 K": 15}, "doping_at_that_power_factor_per_cm3": {"300 K": 3e+19, "600 K": 9e+19, "900 K": 2e+20}, "seebeck_coefficient_at_that_power_factor_microvolt_per_K": {"300 K": -130, "600 K": -132, "900 K": -129}, "gap_of_these_bands_eV": 5.53}, "ground_state": {"method": "r²SCAN", "program": "dft", "energy_above_hull_meV_per_atom": 0, "magnetic_order": "none"}, "notes_on_the_results": {"notes": ["The bands have a gap of 5.53 eV, against a gap of 5.53 eV without spin–orbit coupling.", "The sums count the calculated bands' states within 1.2 eV of the band edges, with BoltzTraP2's limit on the Fermi function's argument (fd._FD_XMAX) set to 60. For the second set, our script finds the mean squared velocity at each energy in bins of 0.005 meV, on up to eight randomly shifted k-meshes.", "BoltzTraP2 interpolated the bands from 369 k-points that symmetry leaves distinct, and misses further points near the edges by about 1 meV. The crystal's lattice planes lie up to 12.9 Å apart, so each k-point near a band edge was put on a line of 16 across the zone, at right angles to those planes. As a check, the sums were repeated with lines of half as many, and with a Fourier series that is smoother from one line to the next, each time with other random shifts. That changes the given tables of Seebeck coefficients and conductivities by 2% or less, with a coefficient's size taken as at least 86 μV/K and at most 500.", "A null Seebeck coefficient at one doping is where the Fermi level would lie over 0.5 eV beyond the gap, which wasn't calculated."]}, "run_times": {"this_property": ["r²SCAN+SOC single point with band energies, 3 runs (36 atoms, 24 k-points): from 38 s (bands at 29 k-points) to 74 s (bands at 59 k-points) on 16 vCPUs (Intel Xeon), summing to 2.8 min.", "r²SCAN+SOC single point with band energies, 2 runs (36 atoms, 24 k-points): 2.1 min (bands at 147 k-points) and 4.9 min (bands at 146 k-points) on 16 vCPUs (Intel Xeon).", "BoltzTraP2, band interpolation and Boltzmann transport, 3 runs (36 atoms, 18 bands): from 17 s (199 irreducible k-points) to 22 s (369 irreducible k-points) on 4 vCPUs (AMD EPYC), summing to 60 s.", "Together these used 2.7 vCPU-hours."]}}